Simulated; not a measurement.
{"formula": "LaMg3Ag2", "space_group": "C2/m", "property": "orbital make-up of the electronic states", "method": {"name": "r²SCAN, with Löwdin's projections of the states", "program": "our DFT code", "known_error": "In our tests on 61 crystals, our DFT code and VASP agreed within 0.05 eV on a centre and 1 point on a share nine times in ten, but another choice of orbitals often changes a share by 10 to 60% of itself, and typically moves a centre by 0.1 eV, or by 0.3 for an early metal's d and 0.7 for a metal's p."}, "notes": ["Our DFT code projects the states on free atoms' orbitals, made orthogonal by Löwdin's method, and our own script averages over energy, so counts and shares are approximate.", "A shell's centre is the mean energy of the middle 80% of its filled states, over all its element's atoms, and its marks are the means around their 10% and 90% points. Its count includes its share of the bonds, so a formally empty shell has one too.", "Energies are from the Fermi level, and states are counted down to −12 eV, or −17 for La 5d. A shell may have gaps between its marks, so its centre is a mean and needn't be a level. Weight in a distant band can pull a mark far out, and the centre too.", "Densities of states are of both spins, and are converged to about 5%, except beside narrow peaks and in dips. Those at the Fermi level are averaged over about 0.1 eV, so beside a steep edge they take in its tail.", "The d shell of La is wide enough to take in part of the neighbours' states, so its weight in the filled states and at the Fermi level can be too high.", "The f shell of La is empty in the free atom, so its count is mixed in from other states, and its weight in the filled states and at the Fermi level depends much on the projection."], "caution": "Some of these results are doubtful; see the notes after them.", "structure": {"cell": {"a": 16.324, "b": 4.631, "c": 8.531, "beta": 117.61}, "sites": [["La", "4i", 0.1441, 0, 0.0601], ["Mg", "4i", 0.0464, 0, 0.3768], ["Mg", "4i", 0.3108, 0, 0.5396], ["Mg", "4i", 0.3991, 0, 0.3034], ["Ag", "4i", 0.201, 0, 0.7113], ["Ag", "4i", 0.4785, 0, 0.8276]], "relaxed_in": "r²SCAN", "starting_structure": "a calculated one from the Alexandria database"}, "values": {"filled_shells": {"La 5d": {"electrons_per_atom": 2.4, "centre_eV": -1.45, "lower_mark_eV": -4.7, "upper_mark_eV": -0.1}, "La 4f": {"electrons_per_atom": 0.1, "centre_eV": -1.29, "lower_mark_eV": -5.0, "upper_mark_eV": -0.1}, "Ag 4d": {"electrons_per_atom": 9.8, "centre_eV": -5.22, "lower_mark_eV": -5.7, "upper_mark_eV": -4.8}}, "states_at_the_fermi_level_per_eV_per_atom": 0.72, "mean_states_per_eV_per_atom_in_ranges_from_the_fermi_level": {"−1.5 to 0 eV": 0.48, "−0.3 to 0 eV": 0.65, "0 to 0.3 eV": 0.73, "0 to 1.5 eV": 0.62}, "shares_at_the_fermi_level_percent": {"La 5d": 43, "La 4f": 3, "Ag 4d": 2, "the rest": 52}, "states_at_the_fermi_level_per_eV_per_atom_of_its_element": {"La 5d": 1.87, "La 4f": 0.12, "Ag 4d": 0.052}}, "ground_state": {"method": "r²SCAN", "program": "our DFT code", "energy_above_hull_meV_per_atom": 58, "magnetic_order": "none"}, "notes_on_the_results": {"notes": ["Within 1.5 eV of the Fermi level the density of states, per eV and atom and averaged over about 0.1 eV, is highest (1.79) at the upper end of that range. Within 1.5 eV of the Fermi level it is lowest (0.35) at −1.00 eV.", "The rest of the states lies in shells that aren't named, such as most elements' outer s, or in no orbital, as between the atoms. At the Fermi level it is so large that the named shells are a poor description. Most metals' empty p shells aren't projected on, so their neighbours' counts and shares take in part of that weight.", "The remaining notes are on the crystal's structure and ground state.", "The crystal lies 58 meV per atom above another structure of this formula, one from Alexandria in space group P6/mmm."]}, "run_times": {"this_property": ["Our DFT code, r²SCAN single point with density of states (12 atoms, 320 k-points, 2,025-point k-mesh for the density of states): 2.6 min on 16 vCPUs (Intel Xeon)."]}}